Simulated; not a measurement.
{"material": "amorphous Zr₆₀Mg₄₀ oxide", "nominal_atomic_percent": {"Mg": 15.38, "O": 61.54, "Zr": 23.08}, "how_its_cells_were_made": "The learned potential PET-MAD-S 1.6 cooled 6 melts of about 100 atoms (starting temperature 3400 to 4000 K) at 75 to 710 K/ps, with its pressure corrected to DFT's, to 45% of their starting temperature, and then to 300 K in a few ps. VASP, in r²SCAN+rVV10 without spin, then relaxed each glass's atoms and volume at 0 K. Springs kept the hot anions from pairing. So fast a quench leaves more disorder than a real glass has, and the composition may really crystallise or unmix.", "cell": "Number 2 of 6. One cell's values scatter about the glass's.", "atoms_in_the_cell": {"Mg": 16, "O": 62, "Zr": 23}, "structure": {"method": "A learned potential's quench, last relaxed in r²SCAN+rVV10 by our DFT code.", "cubic_cell_side_angstrom": 10.584, "positions_angstrom": {"Mg": [[0.29, 6.19, 9.16], [6.27, 9.96, 1.44], [1.7, 0.39, 5.93], [9.83, 1.62, 9.34], [7.2, 9.42, 7.72], [1.51, 9.37, 8.32], [5.97, 1.35, 6.53], [4.79, 10.34, 9.4], [0.9, 4.62, 6.74], [5.16, 8.03, 3.36], [9.08, 5.59, 4.54], [7.13, 2.04, 0.78], [10.41, 3.33, 0.95], [8.0, 4.49, 10.33], [7.51, 9.85, 4.42], [4.43, 2.16, 0.43]], "O": [[1.88, 2.89, 6.55], [0.67, 0.68, 8.15], [2.52, 9.37, 4.94], [7.89, 6.42, 5.98], [1.9, 6.52, 0.17], [0.24, 9.36, 6.34], [9.48, 9.59, 3.59], [5.36, 2.06, 4.72], [2.29, 5.81, 5.91], [1.48, 7.18, 3.08], [4.34, 2.29, 7.23], [6.8, 6.03, 0.65], [1.94, 9.27, 10.54], [2.99, 10.58, 7.31], [3.22, 0.78, 9.88], [7.54, 0.77, 2.44], [1.55, 10.03, 2.63], [4.36, 7.2, 4.98], [1.18, 4.5, 1.7], [3.86, 4.02, 1.27], [2.65, 1.52, 4.57], [10.05, 0.13, 0.46], [9.9, 5.62, 7.55], [6.89, 2.8, 7.52], [10.52, 8.11, 8.74], [0.08, 1.05, 5.06], [4.76, 8.36, 9.96], [6.6, 3.35, 2.32], [4.34, 9.28, 2.03], [6.93, 8.76, 2.91], [2.25, 4.03, 4.08], [0.65, 1.88, 2.17], [6.12, 3.47, 10.41], [9.24, 2.55, 3.34], [3.62, 3.23, 9.41], [3.36, 1.27, 1.86], [7.77, 1.03, 5.46], [8.27, 9.23, 6.16], [8.64, 10.55, 8.58], [5.83, 0.73, 0.15], [4.8, 4.8, 6.66], [9.5, 2.5, 7.51], [4.58, 5.69, 9.28], [5.11, 9.82, 4.67], [4.68, 4.69, 4.06], [7.42, 4.15, 5.15], [2.8, 8.04, 7.62], [6.53, 6.31, 3.37], [7.97, 7.85, 8.53], [10.25, 7.16, 5.04], [9.17, 5.92, 2.67], [7.21, 5.15, 8.56], [5.44, 7.41, 7.31], [9.7, 7.93, 1.05], [1.21, 2.59, 10.17], [5.55, 10.24, 7.55], [8.82, 2.67, 0.11], [4.06, 6.64, 2.2], [1.89, 5.16, 8.53], [7.34, 8.64, 0.27], [9.88, 5.26, 10.58], [10.16, 4.13, 5.31]], "Zr": [[3.43, 6.19, 7.57], [9.18, 9.05, 9.99], [9.6, 0.64, 2.44], [7.27, 2.48, 3.98], [2.49, 1.87, 8.28], [5.46, 4.94, 1.98], [0.64, 2.79, 4.19], [3.3, 8.03, 0.7], [4.19, 9.08, 6.4], [9.46, 7.63, 6.83], [3.45, 0.03, 3.44], [0.64, 8.76, 4.25], [2.91, 5.93, 3.98], [3.76, 3.13, 5.35], [0.27, 6.28, 1.6], [9.46, 0.5, 6.66], [6.26, 6.99, 9.31], [5.45, 3.76, 8.53], [7.85, 7.31, 1.92], [2.41, 4.44, 10.55], [8.43, 4.1, 7.03], [1.76, 0.62, 0.78], [6.02, 5.92, 5.4]]}}, "density": {"method": "The volume that VASP's r²SCAN+rVV10 gave after the learned potential's quench.", "known_error": "It was 4% from the measured density (root mean square) in 45 oxide glasses and dense films.", "g_per_cm3": 4.87}, "thermal_conductivity": {"method": "Calculated by the harmonic theory of Allen and Feldman, in r²SCAN+rVV10 without spin, by our plane-wave PAW DFT code. That relaxed the cell's atoms again at its volume, to 0.003 eV/Å, and found its force constants by perturbation theory, at 500 eV and Γ. They were interpolated to 4×4×4 wavevectors, with the long-ranged forces of the Born charges. A mode's diffusivity sums its couplings to the others by the heat flux, and we gave that sum's delta function a Gaussian's standard deviation of 1.2 meV, which is four spacings of the lower half of the modes. The modes have Bose–Einstein statistics, and the structure is frozen at every temperature. Anharmonicity, the long free paths of sound waves, any electrons' heat and a film's interfaces are left out.", "known_error": "It usually reads low, and it failed its check on films. For about 55 bulk oxide glasses at room temperature, it gave a median 0.8 of the measured value, and 0.65 to 1.1 for eight in ten. About a quarter of those were measured as diffusivities, which we multiplied by our own heat capacities. For 19 oxide and nitride films the median was 0.8 too, but that range was 0.5 to 1.6, and it predicted the changes between one laboratory's films no better than assuming none. In–Zn and In–Ga–Zn oxides read 0.45 to 0.75, and no oxide of Hf or Zr could be checked. Other temperatures are nearly unchecked, and the cold values can be much lower still, as Si₃N₄'s was at 100 K.", "at_300_k_w_per_m_k": 1.15, "along_x_y_and_z_at_300_k_w_per_m_k": [1.16, 1.18, 1.12], "by_temperature_w_per_m_k": {"100 K": 0.519, "150 K": 0.768, "200 K": 0.946, "250 K": 1.07, "300 K": 1.15, "400 K": 1.25, "500 K": 1.31, "600 K": 1.34}}, "dielectric_response": {"method": "Perturbation theory in r²SCAN+rVV10 by our DFT code, on a shifted 2×2×2 mesh, with the ions' part from the harmonic modes at Γ. One soft mode can dominate that part in a cell.", "known_error": "These weren't themselves checked against measurements. In 356 oxide cells both constants were a median 2% above those of a method in VASP, whose static constant erred by about 25% against measured oxides. That one was 1.6 to 1.8 times too high for five of nine films with much La or Zr, and only 0.4 to 0.6 of the four highest measured constants, those of Nb₂O₅, SrTa₂O₆, LaLuO₃ and a bismuth borate.", "electronic_dielectric_constant": 4.22, "static_dielectric_constant": 23.3, "mean_born_charges_e": {"Mg": 2.09, "O": -2.41, "Zr": 5.03}}, "notes_on_the_results": {"remarks": ["1 of the 6 melts showed Bragg peaks at first, and ended amorphous only when cooled again, faster."]}, "run_times": ["r²SCAN+rVV10 relaxation, perturbation theory with a field and Allen–Feldman sums in our DFT code (101 atoms): 534 s on 16 vCPUs (AMD EPYC)."]}